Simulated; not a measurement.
{"formula": "Mg2Mn3O8", "space_group": "R-3m", "property": "magnetic ordering temperature, exchange couplings and magnons", "method": {"name": "r²SCAN+U (U = 1.7 eV on Mn) fit to collinear orders' energies, with a classical Monte Carlo", "program": "The DFT code and UppASD 6.0.2", "known_error": "On oxides and fluorides with a U it was mostly too low, and came within a quarter of the measured ordering temperature for 7 of 9 in our first test but only 1 of 11 in a second, where it gave 0.1 to 2 times the measured one, and it was far too high for a ferromagnetic iodide."}, "notes": ["The couplings are from the energies of collinear orders, with the relaxed crystal held. 14 runs were made, in cells of up to 26 atoms. The k-meshes have 32 to 64 points.", "The magnons are from linear spin-wave theory without anisotropy.", "The Curie–Weiss temperature is much rougher than an ordering temperature, and can have the wrong sign where couplings compete.", "A coupling's neighbours are the number of such pairs that an atom of its first site has, on average.", "With the same couplings, quantum spins S would have mean-field and Curie–Weiss temperatures (S + 1)/S times as large as these classical ones.", "With a U the couplings and magnons may still be too strong. Classical spins order too low, which can hide that in the temperature.", "The remaining notes are on the crystal's structure and ground state.", "In our tests on oxides, the gap in r²SCAN with a U missed measured ones by 0.5 eV on average, and was about as often too wide as too narrow.", "r²SCAN+U can choose the wrong magnetic order, or give one to a crystal that really has none."], "structure": {"cell": {"a": 5.651, "c": 14.318}, "sites": [["Mg", "6c", 0, 0, 0.3511], ["Mn", "9d", 0.5, 0, 0.5], ["O", "6c", 0, 0, 0.0986], ["O", "18h", 0.1539, 0.8461, 0.2412]], "relaxed_in": "r²SCAN+U (U = 1.7 eV on Mn)", "starting_structure": "a guess, made by putting other elements into another crystal's structure, and relaxing or resizing it with learned potentials"}, "values": {"curie_temperature_K": 36, "mean_field_temperature_K": 91, "curie_weiss_temperature_K": 91, "model_keeps_the_order": true, "magnon_bandwidth_meV": 31, "spin_wave_stiffness_meV_Å2": 7.9, "exchange_stiffness_pJ_per_m": 0.22, "mean_spins_with_what_they_induce_μB": {"Mn": 3.0}, "chief_couplings": [{"pair": "Mn–Mn", "distance_Å": 2.83, "neighbours": 4, "J_meV": 7.02}, {"pair": "Mn–Mn", "distance_Å": 4.89, "neighbours": 4, "J_meV": 0.28}, {"pair": "Mn–Mn", "distance_Å": 5.04, "neighbours": 4, "J_meV": -0.08}, {"pair": "Mn–Mn", "distance_Å": 5.65, "neighbours": 4, "J_meV": -1.52}, {"pair": "Mn–Mn", "distance_Å": 5.65, "neighbours": 2, "J_meV": -0.32}, {"pair": "Mn–Mn", "distance_Å": 5.78, "neighbours": 4, "J_meV": 0.25}, {"pair": "Mn–Mn", "distance_Å": 5.78, "neighbours": 2, "J_meV": 0.13}]}, "ground_state": {"method": "r²SCAN+U", "program": "dft", "energy_above_hull_meV_per_atom": 0, "magnetic_order": "ferromagnetic"}, "notes_on_the_results": {"notes": ["They are fitted to E = −Σ J e·e over pairs of unit vectors, so a positive J favours parallel spins. There are 7 couplings, out to 5.8 Å, which take in those of longer bonds. The fit misses the energies by 0.02 meV per spin, where those energies span 21 meV per spin.", "All of one atom's couplings add up to: Mn +23.5 meV.", "In the model this order is stable against every small turn, so no spiral, canting or other order lies lower."]}, "run_times": {"this_property": ["r²SCAN+U single point, 12 runs (spin-polarised): from 9 s (13 atoms, 4×4×4 k-mesh) to 23 s (26 atoms, 32 k-points) on 4 vCPUs (AMD EPYC), summing to 3.4 min.", "r²SCAN+U single point, 2 runs (26 atoms, spin-polarised): 9 s (32 k-points) and 10 s (36 k-points) on 16 vCPUs (AMD EPYC).", "UppASD, classical Heisenberg Monte Carlo temperature scan with the model's ground state and spin waves (3 spins and 36 couplings per cell, supercells of some thousands of spins): 19 s on 16 vCPUs (Intel Xeon).", "Together these used 24 vCPU-minutes."]}}